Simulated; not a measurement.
{"fragment": "AlH(EtCp)", "formula": "AlC7H10", "abbreviations": {"EtCp": "ethylcyclopentadienyl, C7H9"}, "face": "RuAl(110)", "about": "Part of a network of reactions for the thermal atomic layer deposition of RuAl on itself. The slab was cut from the crystal at rev-vdW-DF2's lattice (a = 2.993 Å), and is 6.3 Å thick, with its lowest 50% of atoms held and Al and Ru outermost. In rev-vdW-DF2 its surface energy is 42% above that of the lowest face that was tried, (100), at chemical potentials midway between those of the film's equilibria with its two neighbouring solids. In rev-vdW-DF2's tests of this slab with Cl, CO and an adatom, a finer k-mesh than the energies' moved an energy of adsorption by up to 0.007 eV (0.4%), a wider cell (where the site was the same) by 0.01 eV (0.6%), and more held layers by 0.05 eV (2.7%), where the percentages are of those energies' mean size. The clean slab has no moment in rev-vdW-DF2, but r²SCAN+rVV10 has a magnetic state that is 1 meV an atom lower, which isn't used.", "method": "Plane-wave PAW DFT. rev-vdW-DF2 made the structures and vibrations, from starts that learned potentials proposed, and r²SCAN+rVV10, optB88-vdW and RPBE are single points on those structures. optB88-vdW is close kin to rev-vdW-DF2, so their agreement shows little, and RPBE has no dispersion, so it binds large fragments too weakly. A star marks what is adsorbed. Each fragment is alone in its cell on a clean face, where a film that grows is crowded and rough. Energies are electronic, with no zero-point energy unless they say so. The slab is Al32Ru32, with its lowest 32 atoms held, in a cell of 1.01 nm² by 25 Å, with a dipole correction. Its k-mesh is 2×2 shifted for structures and 3×3 for energies, which are extrapolated from a Gaussian smearing of 0.2 eV. Each energy had a search for lower electronic states. rev-vdW-DF2's also tested for a magnet, and the other methods have spin only where it found one. Free molecules and solids were relaxed in rev-vdW-DF2 too, in cells and meshes of their own, and each method has one cutoff for them and the slab. Atoms count as bonded within 1.22 times the sum of their covalent radii plus 0.1 Å, and hollows of different stacking aren't told apart. Wavenumbers are with the slab held still, so by the reduced mass the stretch of a bond to one of its atoms is too low, by up to about half where that atom is much the lighter.", "search": "The learned potential PET-MAD relaxed 112 starts, which were made by docking it at random sites. It then tried 96 changes to the lowest. Another learned potential relaxed 144 more starts. DFT relaxed 8 of the proposed structures. Its state came from none of those searches' starts, but from a second search or a saddle's descent.", "known_errors": ["Against 9 binding energies of H, O and small molecules on Ru, Rh and Ir, derived from measurements, the mean absolute error was 0.33 eV (29% of the mean size) in rev-vdW-DF2, 0.49 (43%) in r²SCAN+rVV10, 0.33 (29%) in optB88-vdW and 0.29 (25%) in RPBE. In rev-vdW-DF2, all of them were too strong. RPBE's error is mostly that of NH₃ and two alkanes, which it binds too weakly or not at all. In rev-vdW-DF2, 7 differences between them of over 0.2 eV (0.61 on average) were 25% off, and 100% had the right sign. So rev-vdW-DF2 missed our pass mark (0.2 eV and 25%, with differences under 50% off and 85% right in sign). Trends between faces are barely tested. No measured case had a halogen, a precursor or a large ligand, or was on Mo or a compound.", "In all 26 whole reactions that were checked against tabulated enthalpies (of metal halides, carbonyls and RuO₄), all four methods put the way from the gaseous precursor to the film too far uphill, by a mean 1.6 to 1.9 eV a molecule (47% to 57% of the mean size). Their spread doesn't show this error, and how it's shared among the steps is unknown.", "A random 75 early fragments were searched again, about three times as hard and from another seed. In rev-vdW-DF2 that found a state over 0.1 eV lower (3% of a mean formation energy) in 6 of them, by at most 0.8 eV. The larger ones among them had had about 50 to 65 starts on PET-MAD, where later ones have 112."], "first_starts_that_became_something_else_on_PET-MAD": {"Al(EtCp)* + H*": 76, "AlH* + (EtCp)*": 2}, "formation_energy_eV": {"reaction": "Al(solid) + 7 CH4(g) → AlH(EtCp)* + 9 H2(g)", "rev-vdW-DF2": 3.99, "r²SCAN+rVV10": 4.66, "optB88-vdW": 4.05, "RPBE": 6.81, "range": "2.82 eV, 58% of their mean size (0.67 eV without RPBE)", "signs": "agree"}, "in_rev-vdW-DF2": {"bonded": "Al to 1 Al and 2 Ru; C to 1 Ru (×4); H to 1 Ru", "bonds_to_the_slab_Å": {"Al1–Ru(s)": [2.44, 2.47], "Al1–Al(s)": [2.57], "C9–Ru(s)": [2.41], "C12–Ru(s)": [2.31], "C14–Ru(s)": [2.23], "C16–Ru(s)": [2.24], "H18–Ru(s)": [1.69]}, "own_bonds_Å": {"C2–C6": 1.52, "C6–C9": 1.52, "Al1–C10": 2.06, "C9–C10": 1.54, "C10–C12": 1.53, "C12–C14": 1.43, "C9–C16": 1.43, "C14–C16": 1.48, "Al1–H18": 1.94}, "bader_charge_e": 0.2, "bader_charges_e": {"Al1": 1.63, "C2": 0.03, "C6": 0.05, "C9": -0.11, "C10": -0.6, "C12": -0.15, "C14": -0.14, "C16": -0.14}, "work_function_eV": {"clean": 4.91, "with_it": 3.96}, "d_band_centre_of_the_bonded_atoms_when_clean_eV": -0.83, "largest_move_of_a_slab_atom_Å": 0.2, "wavenumbers_cm-1": "82 103 130 135 163 200 209 236 261 269 303 310 328 393 438 549 558 616 717 726 737 769 784 834 877 918 952 957 981 1003 1034 1042 1089 1149 1176 1234 1266 1305 1313 1320 1359 1381 1419 1426 1643 2669 2823 2862 2891 2971 3018 3049 3060 3075", "poses_and_their_eV_above_it_on_the_structures_mesh": [["Al to 1 Al and 2 Ru; C to 1 Ru (×4); H to 1 Ru", 0.0], ["Al to 1 Al and 2 Ru; C to 1 Ru (×4); H to 1 Ru", 0.03], ["Al to 1 Al and 2 Ru; C to 1 Ru (×4); H to 1 Ru", 0.18], ["Al to 2 Al and 2 Ru; H to 1 Ru (×2)", 0.34], ["Al to 2 Al and 2 Ru; C to 1 Ru; C to 2 Ru; H to 1 Ru (×2)", 0.47]], "structure_Å": "Al1 0.00 0.00 1.82; C2 0.72 -4.95 3.10; H3 0.45 -5.35 2.08; H4 0.01 -5.42 3.79; H5 1.73 -5.30 3.33; C6 0.59 -3.43 3.14; H7 0.69 -3.12 4.21; H8 -0.43 -3.13 2.85; C9 1.61 -2.60 2.38; C10 1.55 -1.09 2.64; H11 1.46 -0.97 3.74; C12 2.96 -0.61 2.28; H13 3.31 0.33 2.71; C14 3.82 -1.75 2.19; H15 4.84 -1.77 2.60; C16 2.98 -2.97 2.22; H17 3.38 -3.91 2.58; H18 0.95 1.68 1.69; Al(s) 1.34 -0.86 -0.19; Ru(s) 0.45 1.68 0.07; Ru(s) -1.35 -0.89 0.00; Ru(s) 2.19 -3.26 0.14; Ru(s) 3.87 -0.83 0.17"}, "doubts": ["Some of these results are doubtful; see the notes after them."], "notes_on_the_results": {"doubts": ["It has a ring that lies on the slab, and holds its Al by only one carbon, so it's well on the way to splitting.", "In DFT 2 of its 8 starts didn't stay whole, and the lowest of those became Al(EtCp)* + H*, so this minimum may be a high and short-lived one, whose energy is no guide to how strongly the face binds it."]}, "run_times": ["a search for a fragment's poses with the learned potential PET-MAD (82 atoms): 862 s on 16 vCPUs (AMD EPYC).", "relaxations with a learned potential, and not DFT (82 atoms): 27 s on one shared H100.", "rev-vdW-DF2 relaxation of a slab, 9 runs (64 to 82 atoms): 22 to 208 s each on 16 vCPUs (AMD EPYC, Intel Xeon).", "rev-vdW-DF2 single point on a slab, with a search for lower electronic states, 3 runs (64 to 82 atoms): 15 to 639 s each on 16 vCPUs (AMD EPYC, Intel Xeon).", "r²SCAN+rVV10 single point on a slab, with a search for lower electronic states, 2 runs (64 to 82 atoms): 202 to 308 s each on 16 vCPUs (Intel Xeon).", "optB88-vdW single point on a slab, with a search for lower electronic states, 2 runs (64 to 82 atoms): 29 to 54 s each on 16 vCPUs (AMD EPYC, Intel Xeon).", "RPBE single point on a slab, with a search for lower electronic states, 2 runs (64 to 82 atoms): 24 to 27 s each on 16 vCPUs (AMD EPYC).", "rev-vdW-DF2 force constants of an adsorbate by finite differences in the DFT code, 3 runs (82 atoms): 444 to 961 s each on 16 vCPUs (AMD EPYC, Intel Xeon)."]}